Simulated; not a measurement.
{"formula": "LiCrV(P2O7)2", "space_group": "P1", "property": "Bader charges", "method": {"name": "r²SCAN+U (U = 1 eV on Cr and 1 eV on V), with Bader's analysis of the density", "program": "our DFT code", "known_error": "In our tests on over 100 crystals, our DFT code's and VASP's mean charges of an element differed by 0.01 e in the median, and by about 0.3 e at most, in perchlorates, where our DFT code's match a calculation with all the electrons."}, "notes": ["Sites are numbered by element in the order of the structure's list, and are given only where an element's atoms differ by 0.05 e or more.", "A Bader charge is not an oxidation state: in a salt it's usually smaller, and in an alloy it also counts how the atoms share the space.", "Our own script averages the atoms' charges, and gives any maximum of the density on a bond between two like atoms of a non-metal or metalloid to those atoms.", "The remaining notes are on the crystal's structure and ground state.", "In our tests on oxides, the gap in r²SCAN with a U missed measured ones by 0.5 eV on average, and was about as often too wide as too narrow.", "r²SCAN+U can choose the wrong magnetic order, or give one to a crystal that really has none."], "values": {"mean_charges_e": {"Li": 0.92, "Cr": 2.02, "V": 2.34, "P": 3.89, "O": -1.49}, "charges_of_unlike_sites_e": {"O1": -1.5, "O2": -1.47, "O3": -1.53, "O4": -1.59, "O5": -1.45, "O6": -1.38, "O7": -1.48, "O8": -1.6, "O9": -1.5, "O10": -1.49, "O11": -1.42, "O12": -1.43, "O13": -1.48, "O14": -1.53}, "mean_basin_volumes_Å3": {"Li": 3.5, "Cr": 7.7, "V": 6.8, "P": 2.8, "O": 15.5}}, "structure": {"cell": {"a": 4.796, "b": 6.908, "c": 7.968, "alpha": 90.25, "beta": 90.79, "gamma": 107.3}, "sites": [["Li", "1a", -0.0028, 0.0032, -0.0034], ["Cr", "1a", 0.053, 0.0565, 0.3641], ["V", "1a", 0.6218, 0.6003, 0.8552], ["P", "1a", 0.0706, 0.4243, 0.0839], ["P", "1a", 0.233, 0.8495, 0.6778], ["P", "1a", 0.4408, 0.8143, 0.1847], ["P", "1a", 0.628, 0.2367, 0.5843], ["O", "1a", 0.001, 0.8141, 0.8134], ["O", "1a", 0.114, 0.8408, 0.5028], ["O", "1a", 0.2263, 0.9377, 0.1745], ["O", "1a", 0.2562, 0.5824, 0.2175], ["O", "1a", 0.2616, 0.4111, 0.9342], ["O", "1a", 0.4182, 0.7038, 0.6987], ["O", "1a", 0.4389, 0.2371, 0.4319], ["O", "1a", 0.4425, 0.071, 0.7182], ["O", "1a", 0.5833, 0.8145, 0.0127], ["O", "1a", 0.6613, 0.8701, 0.3241], ["O", "1a", 0.7046, 0.4323, 0.6882], ["O", "1a", 0.8162, 0.4997, 0.0265], ["O", "1a", 0.9033, 0.1824, 0.5485], ["O", "1a", 0.9672, 0.2226, 0.1701]], "relaxed_in": "r²SCAN+U (U = 1 eV on Cr and 1 eV on V)", "starting_structure": "a calculated one from the Materials Project"}, "ground_state": {"method": "r²SCAN+U", "program": "our DFT code", "energy_above_hull_meV_per_atom": 7, "magnetic_order": "ferromagnetic"}, "notes_on_the_results": {"notes": ["The basins leave out 2% of the cell, where the density is under 0.001 electrons per bohr³."]}, "run_times": {"this_property": ["Our DFT code, r²SCAN+U single point with Bader charges (21 atoms, 192 k-points, spin-polarised): 62 s on 16 vCPUs (AMD EPYC)."]}}